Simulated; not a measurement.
{"formula": "NH4VO3", "space_group": "Pbcm", "property": "large polarons", "method": {"name": "r²SCAN+rVV10, by Fröhlich's model and Feynman's solution of it, from the band masses, the Born charges and the vibrations at Γ, with the response to a field in r²SCAN", "program": "dft", "known_error": "In our tests on six simple semiconductors and halides, the electrons' coupling lay within 20% of the value that follows from measurements in five (listed by Devreese, arXiv:cond-mat/0004497) and was half of it in CuCl (whose measured phonon we took from memory), and holes, edges of d or f bands and compounds of Pb, Bi or Po weren't tested."}, "notes": ["The remaining notes are on the crystal's structure and ground state.", "In our tests on thirteen oxides of pentavalent V, the gap in r²SCAN was from 13% narrower than the measured one to 30% wider, and more often wider."], "values": {"electron_frohlich_coupling": null, "electron_polaron_binding_meV": null, "electron_polaron_mass_m_e": null, "hole_frohlich_coupling": null, "hole_polaron_binding_meV": null, "hole_polaron_mass_m_e": null, "mean_longitudinal_polar_phonon_meV": null}, "structure": {"cell": {"a": 4.764, "b": 11.743, "c": 5.77}, "sites": [["N", "4d", 0.0616, 0.0853, 0.25], ["H", "4d", 0.1108, 0.5309, 0.25], ["H", "4d", 0.2495, 0.0399, 0.25], ["H", "8e", 0.0558, 0.1367, 0.1067], ["V", "4d", 0.4572, 0.8263, 0.25], ["O", "4c", 0.423, 0.25, 0], ["O", "4d", 0.1147, 0.8291, 0.25], ["O", "4d", 0.4319, 0.4599, 0.25]], "relaxed_in": "r²SCAN+rVV10", "starting_structure": "a calculated one from the Materials Project"}, "ground_state": {"method": "r²SCAN+rVV10", "program": "dft", "energy_above_hull_meV_per_atom": 0, "magnetic_order": "none"}, "notes_on_the_results": {"notes": ["A vibration at Γ is too near zero to tell whether the crystal would distort. It lies at 25i cm⁻¹, and its kinetic energy is 46% O, 29% N and 24% H. The model can't be solved with that vibration. ε∞, which doesn't depend on the vibrations, is 3.31."]}, "run_times": {"this_property": ["r²SCAN+rVV10 finite-difference Γ-point phonons with their ground state (36 atoms, 36 k-points): 2.9 min on 16 vCPUs (AMD EPYC).", "r²SCAN DFPT permittivity and Born charges with their ground state (36 atoms, 36 k-points, further k-points of its own for the field's response): 17 s on 16 vCPUs (AMD EPYC).", "r²SCAN+rVV10 single point with band energies, 4 runs (36 atoms, 36 k-points): from 6 s (bands at 11 k-points) to 13 s (bands at 105 k-points) on 16 vCPUs (AMD EPYC), summing to 37 s.", "r²SCAN+rVV10 single point with band energies (36 atoms, 36 k-points, bands at 1 k-point): 12 s on 4 vCPUs (AMD EPYC).", "Together these used 61 vCPU-minutes."]}}